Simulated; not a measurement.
{"formula": "NiSe2", "space_group": "Pnnm", "property": "dielectric response", "method": {"name": "r²SCAN finite displacements for the vibrations and the Born charges, by forces and Berry phases, and PBEsol+U (U = 6.2 eV on Ni) perturbation theory for the electronic permittivity, at 0 K, in its magnetic order and averaged over that order's domains", "program": "dft", "known_error": "In our tests on magnetic insulators, nearly all with a U, PBEsol's electronic permittivity on its own structures was typically 17% above the measured one (17 crystals, whose mean errors ran from 5 to 40%), and in CrN, where it stood in as it does here, both permittivities were about 35% above those of one measured film."}, "notes": ["The indices and the reflectance, at normal incidence, hold well below the gap and above the vibrations, and the polarisability is by Clausius and Mossotti's relation. A single permittivity is a mean over directions, and the single index and the reflectance follow from the mean electronic permittivity. The principal indices are listed lowest first, and the birefringence is their spread.", "Tensors have x along a and y in the plane of a and b, and a Born tensor is that of the atom at its site's listed position, with a row for each direction of the field.", "The listed frequencies are harmonic, at Γ and transverse, with each degenerate set given once. Stability away from Γ wasn't calculated.", "The remaining notes are on the crystal's structure and ground state.", "r²SCAN's large moments can open a gap in a chalcogenide or pnictide of Fe, Co or Ni that is really a metal, as FeSe is, though a real gap may also be over twice as wide.", "r²SCAN can choose the wrong magnetic order, or give one to a crystal that really has none."], "caution": "Some of these results are doubtful; see the notes after them.", "structure": {"cell": {"a": 4.946, "b": 6.053, "c": 3.74}, "sites": [["Ni", "2a", 0, 0, 0], ["Se", "4g", 0.1948, 0.3817, 0]], "relaxed_in": "r²SCAN", "starting_structure": "a calculated one from the Materials Project"}, "values": {"static_permittivity": 19.2, "electronic_permittivity": 18.6, "ionic_permittivity": 0.63, "refractive_index": 4.31, "principal_refractive_indices": [3.995, 4.384, 4.531], "birefringence": 0.536, "reflectance_below_the_gap": 0.388, "electronic_polarisability_Å3_per_formula_unit": 11.4, "static_permittivity_tensor": [[21.1, 0, 0], [0, 16.6, 0], [0, 0, 19.9]], "electronic_permittivity_tensor": [[20.5, 0, 0], [0, 16.0, 0], [0, 0, 19.2]], "born_charges_e": [{"site": "Ni", "mean": 0.9, "tensor": [[0.88, -0.06, 0], [-0.23, 0.69, 0], [0, 0, 1.13]]}, {"site": "Se", "mean": -0.45, "tensor": [[-0.44, -0.55, 0], [-0.64, -0.34, 0], [0, 0, -0.56]]}], "infrared_active_frequencies_cm-1": [124, 157, 178, 179, 194, 200, 205], "permittivity_that_each_adds": [0.06, 0.01, 0.0, 0.06, 0.2, 0.22, 0.09], "other_optical_frequencies_cm-1": [88, 121, 142, 169, 186, 190, 235, 263], "highest_polar_longitudinal_frequency_cm-1": 207}, "ground_state": {"method": "r²SCAN", "program": "dft", "energy_above_hull_meV_per_atom": 0, "magnetic_order": "antiferromagnetic"}, "notes_on_the_results": {"notes": ["Perturbation theory here doesn't take r²SCAN with spin, so the electronic permittivity is PBEsol+U's, on the same structure. HSE06 gave no electronic permittivity. The response to a field didn't converge with the k-points of our usual mesh, and no finer one was run. So PBEsol stood in for HSE06, with a U of 6.2 eV on Ni. In our tests PBEsol+U's value was 8 to 34% above HSE06's in seven magnets, and 81% in one with a narrow gap, so it doesn't compare well with another crystal's in HSE06.", "Of the 0.63 that the ions add to the mean permittivity, 0.22 comes from the vibration at 200 cm⁻¹ (kinetic energy 73% Ni and 27% Se), 0.20 from that at 194 cm⁻¹ (61% Ni and 39% Se) and 0.09 from that at 205 cm⁻¹ (72% Ni and 28% Se). The polar vibrations' mean frequency, weighted by what each adds and taken over inverse squares, is 184 cm⁻¹.", "The lowest optical vibration's kinetic energy is 62% Se and 38% Ni, and the highest one's 100% Se.", "With so narrow a gap the electronic permittivity can be far off.", "Whether it has a gap depends on its magnetic state, since it is a metal in at least one other that was tried.", "The structure's symmetry forbids piezoelectricity.", "A comparison in PBEsol, with a U of 6.2 eV on Ni, on the crystal relaxed again, gave no result. The response to a field would need more k-points than we allow for this cell. That relaxation, and any run in PBEsol with phonons or Berry phases, count in this record's times, but not in its values.", "The remaining notes are on the crystal's structure and ground state.", "A non-collinear magnetic order, of which none was calculated, is likely to be lower.", "In its magnetic order, a distortion strains the crystal by up to 0.4% and shifts atoms by up to 0.03 Å, which is averaged out in the structure that is given."]}, "run_times": {"this_property": ["r²SCAN finite-difference Γ-point phonons with their ground state (24 atoms, 96 k-points, spin-polarised): 76 min on 16 vCPUs (AMD EPYC).", "r²SCAN single point with Berry-phase polarisation, 19 runs (24 atoms, 144 k-points, spin-polarised): 6.5 to 17 min each on 16 vCPUs (AMD EPYC), summing to 4.6 h.", "HSE06 single point (24 atoms, 18 k-points, spin-polarised): 78 s on 16 vCPUs (AMD EPYC).", "HSE06 DFPT permittivity and Born charges with their ground state (24 atoms, 18 k-points, spin-polarised): 2.1 h on 32 vCPUs (AMD EPYC).", "PBEsol+U single point (24 atoms, 24 k-points, spin-polarised): 21 s on 4 vCPUs (AMD EPYC).", "PBEsol+U single point, 3 runs (24 atoms, 96 k-points, spin-polarised): 18 to 24 s each on 16 vCPUs (AMD EPYC), summing to 65 s.", "PBEsol+U single point with band energies, 9 runs (24 atoms, 96 k-points, spin-polarised): from 24 s (bands at 15 k-points) to 59 s (bands at 111 k-points) on 16 vCPUs (AMD EPYC), summing to 5.6 min.", "PBEsol+U DFPT permittivity and Born charges with their ground state (24 atoms, 96 k-points, spin-polarised): 1.7 h on 32 vCPUs (AMD EPYC).", "PBEsol+U relaxation (24 atoms, 40 k-points, spin-polarised, 5 steps): 23 s on 16 vCPUs (AMD EPYC).", "PBEsol+U DFPT Γ-point phonons, permittivity and Born charges with their ground state (24 atoms, 96 k-points, spin-polarised): 3.5 h on 32 vCPUs (AMD EPYC).", "Together these used 329 vCPU-hours."]}}